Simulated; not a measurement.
{"material": "amorphous Al₀.₇Er₀.₃O₁.₅ on GaAs", "family": "amorphous insulators on silicon, germanium and other cubic channels", "design": {"channel": "GaAs", "host": "Al", "guest": "Er", "share": 0.3, "nitrogen": 0}, "what": "one periodic stack of amorphous Al₀.₇Er₀.₃O₁.₅ and GaAs(001), with two interfaces", "formula": "Al42Er18Ga48As40O102", "method": "A stack is periodic, with two abrupt interfaces on GaAs(001), and has no native oxide, interlayer, hydrogen or fixed charge. Both of the channel's faces end in Ga. The insulator has just enough extra anions to take the electrons of the faces' cut bonds. The insulator was melted and quenched between the faces by the learned potential PET-MAD, with every mass set to 25 u, under restraints that keep the channel whole, its back bonds free of anions, the anions apart and the film unpolarised. Then r²SCAN relaxed it for up to about eight steps at one k-point, with the channel's inner planes held, and lined up the two sides by the potentials at their atoms. The insulator's edges are medians over 6 cells of the glass alone, which PET-MAD quenched and r²SCAN relaxed. They are from PBE0 with 1/ε∞ of exact exchange, in one snapshot of PET-MAD's zero-point and 300 K vibrations. The channel's edges are HSE06's at r²SCAN's lattice, with the valence edge raised as spin–orbit coupling raises r²SCAN's. The code is our DFT code, but for the channel's lattice and spin–orbit shift and the glass's ε∞, which are VASP's.", "check_against_measurements": {"summary": "This method failed its check, against internal photoemission from one group on 12 channels and photoemission from seven groups on silicon. Between channels, a change in the insulator's conduction edge over the channel's valence edge was 0.68 eV off (root mean square), where 0.5 was allowed and predicting no change gives 0.70. A change of insulator was 0.69 eV off for electrons, against 0.64, and 0.87 for holes, against 0.92. Without silica, both were about twice as far off as predicting no change. Against internal photoemission, the conduction edges of insulators other than silica lay 0.5 eV too low on silicon, on average, and 0.5 eV too high on germanium. Barriers for holes were 0.7 eV too high on average, and Al₂O₃'s and HfO₂'s on silicon 0.9 to 2.3 eV too high. Nine of the alloy channels weren't compared, SiGe among them. The channel's gap, which the barrier for electrons subtracts, is unchecked, as are the density, the permittivity and the bonds.", "properties": {}}, "known_limit": "Where our DFT code holds a lanthanide's 4f shell in the core, it uses pslibrary's PAW files with an added f projector. That projector was set by agreement with VASP, so a repeat in VASP isn't wholly independent.", "caveats": ["The potential feels no long-range field, and it sets where the ions near the interface end up, and so the interface's dipole. Melting eight pairs again in r²SCAN moved their mean barriers by up to 0.7 eV, and the standard errors leave that out.", "A stack has a gap if r²SCAN gives it over 0.3 eV at its one k-point. The others are averaged in, and the mean is unsound if they are the majority.", "The learned potential treated Er as Y. DFT has Er with its 4f shell in the core, so the edges leave out any 4f levels.", "By our own rule, a cell is partly crystallised if its cations' strongest Bragg peak is over half a perfect crystal's. Glassy ones have 0.15 to 0.4 of it, and some lie between.", "The hybrid's gaps of these glasses can miss those of real films by about 2 eV either way. Silica's is 9.9 eV against a measured 8.9 (Afanas'ev and Stesmans, 2000)."], "against_photoemission": "This very pair wasn't compared. In the check's Al₂O₃ on GaAs, the insulator's conduction edge over the channel's valence edge is 0.12 eV below one group's measured value, and the barrier for holes is 1.19 eV above what follows from that group's gap of the insulator. This design may miss by another amount.", "this_stack": {"electron_barrier_ev": 1.949, "hole_barrier_ev": 3.443, "r2scan_gap_at_one_k_point_ev": 1.566}, "mean_of_all_stacks": {"electron_barrier_ev": 2.06, "hole_barrier_ev": 3.333, "percent_with_a_gap": 100.0}, "partly_crystallised": false, "strongest_bragg_peak_of_the_cations": 0.16, "mean_atom_of_the_channel_faces": {"bonds_to_insulator_anions": 2.062, "bonds_to_insulator_cations": 0.188, "bonds_along_the_face": 0.0, "share_with_under_four_bonds": 0.0}, "largest_force_left_ev_angstrom": 0.123, "quench_ps": 13.8, "structure_from_learned_potential": {"lattice_angstrom": [[11.336, 0.0, 0.0], [0.0, 11.336, 0.0], [0.0, 0.0, 32.977]], "sites_fractional": [["Ga", 0.9827, 0.0178, 0.4271], ["Ga", 0.2842, 0.2737, 0.4468], ["Ga", 0.009, 0.4655, 0.4277], ["Ga", 0.2655, 0.7643, 0.429], ["Ga", 0.4792, 0.9781, 0.4276], ["Ga", 0.7773, 0.2769, 0.4378], ["Ga", 0.4962, 0.5082, 0.4273], ["Ga", 0.7884, 0.7853, 0.4351], ["As", 0.1409, 0.3583, 0.3852], ["As", 0.3699, 0.1311, 0.3912], ["As", 0.1227, 0.8841, 0.3904], ["As", 0.3739, 0.6313, 0.3846], ["As", 0.6364, 0.3826, 0.3912], ["As", 0.8625, 0.1389, 0.3856], ["As", 0.633, 0.8735, 0.3883], ["As", 0.8825, 0.6241, 0.3934], ["Ga", 0.0044, 0.2532, 0.3431], ["Ga", 0.2511, 0.0063, 0.3454], ["Ga", 0.0011, 0.7499, 0.3464], ["Ga", 0.2461, 0.4968, 0.3435], ["Ga", 0.501, 0.249, 0.3467], ["Ga", 0.7468, 0.0006, 0.3434], ["Ga", 0.5064, 0.7527, 0.3434], ["Ga", 0.7544, 0.5088, 0.3458], ["As", 0.125, 0.125, 0.3008], ["As", 0.375, 0.375, 0.3008], ["As", 0.125, 0.625, 0.3008], ["As", 0.375, 0.875, 0.3008], ["As", 0.625, 0.125, 0.3008], ["As", 0.875, 0.375, 0.3008], ["As", 0.625, 0.625, 0.3008], ["As", 0.875, 0.875, 0.3008], ["Ga", 0.0, 0.0, 0.2578], ["Ga", 0.25, 0.25, 0.2578], ["Ga", 0.0, 0.5, 0.2578], ["Ga", 0.25, 0.75, 0.2578], ["Ga", 0.5, 0.0, 0.2578], ["Ga", 0.75, 0.25, 0.2578], ["Ga", 0.5, 0.5, 0.2578], ["Ga", 0.75, 0.75, 0.2578], ["As", 0.125, 0.375, 0.2149], ["As", 0.375, 0.125, 0.2149], ["As", 0.125, 0.875, 0.2149], ["As", 0.375, 0.625, 0.2149], ["As", 0.625, 0.375, 0.2149], ["As", 0.875, 0.125, 0.2149], ["As", 0.625, 0.875, 0.2149], ["As", 0.875, 0.625, 0.2149], ["Ga", 0.0, 0.25, 0.1719], ["Ga", 0.25, 0.0, 0.1719], ["Ga", 0.0, 0.75, 0.1719], ["Ga", 0.25, 0.5, 0.1719], ["Ga", 0.5, 0.25, 0.1719], ["Ga", 0.75, 0.0, 0.1719], ["Ga", 0.5, 0.75, 0.1719], ["Ga", 0.75, 0.5, 0.1719], ["As", 0.125, 0.125, 0.1289], ["As", 0.375, 0.375, 0.1289], ["As", 0.125, 0.625, 0.1289], ["As", 0.375, 0.875, 0.1289], ["As", 0.625, 0.125, 0.1289], ["As", 0.875, 0.375, 0.1289], ["As", 0.625, 0.625, 0.1289], ["As", 0.875, 0.875, 0.1289], ["Ga", 0.9982, 0.0033, 0.0886], ["Ga", 0.249, 0.2547, 0.0829], ["Ga", 0.9978, 0.5021, 0.0847], ["Ga", 0.2506, 0.7504, 0.0839], ["Ga", 0.4961, 0.0011, 0.0893], ["Ga", 0.7497, 0.2583, 0.0829], ["Ga", 0.5023, 0.4961, 0.0837], ["Ga", 0.7493, 0.7504, 0.0879], ["As", 0.1214, 0.3858, 0.0381], ["As", 0.3814, 0.1154, 0.0424], ["As", 0.1117, 0.8816, 0.0433], ["As", 0.3882, 0.6305, 0.0402], ["As", 0.6239, 0.3755, 0.0338], ["As", 0.8904, 0.1339, 0.0438], ["As", 0.6222, 0.8804, 0.0497], ["As", 0.8672, 0.6287, 0.0435], ["Ga", 0.0266, 0.2308, 0.9936], ["Ga", 0.2347, 0.0076, 0.0003], ["Ga", 0.9453, 0.7933, 0.0037], ["Ga", 0.2615, 0.5104, 0.997], ["Ga", 0.5349, 0.1982, 0.9966], ["Ga", 0.7499, 0.0076, 0.0114], ["Ga", 0.5358, 0.7472, 0.9996], ["Ga", 0.7359, 0.5329, 0.9935], ["O", 0.5175, 0.2476, 0.7789], ["O", 0.0346, 0.238, 0.7701], ["O", 0.2754, 0.1578, 0.5707], ["Al", 0.6898, 0.3138, 0.5306], ["O", 0.5373, 0.5628, 0.4835], ["O", 0.3231, 0.548, 0.8687], ["O", 0.3686, 0.7964, 0.6426], ["Al", 0.01, 0.446, 0.5657], ["O", 0.8279, 0.4978, 0.6769], ["Er", 0.9178, 0.6064, 0.9156], ["O", 0.7602, 0.4439, 0.5264], ["O", 0.1631, 0.3037, 0.4806], ["O", 0.8263, 0.4306, 0.7873], ["Er", 0.2919, 0.3588, 0.8459], ["Al", 0.4558, 0.8675, 0.7881], ["Al", 0.2227, 0.104, 0.8755], ["O", 0.5299, 0.0035, 0.8024], ["O", 0.0879, 0.5152, 0.907], ["Al", 0.2191, 0.1071, 0.6152], ["O", 0.6753, 0.4516, 0.6077], ["O", 0.1049, 0.3862, 0.8347], ["Al", 0.7533, 0.4607, 0.8341], ["Er", 0.5196, 0.9057, 0.6862], ["Al", 0.8256, 0.466, 0.7308], ["Er", 0.2408, 0.5843, 0.5881], ["Er", 0.6934, 0.9611, 0.51], ["O", 0.1113, 0.0022, 0.8802], ["Er", 0.0202, 0.3366, 0.8905], ["Al", 0.2588, 0.2289, 0.6991], ["O", 0.4558, 0.4213, 0.8176], ["O", 0.8867, 0.9132, 0.4617], ["O", 0.3005, 0.3972, 0.9613], ["O", 0.1457, 0.9225, 0.7751], ["O", 0.7016, 0.575, 0.7407], ["Al", 0.4181, 0.3648, 0.7568], ["O", 0.8935, 0.3007, 0.6336], ["O", 0.1339, 0.7018, 0.6327], ["Er", 0.0085, 0.5185, 0.8046], ["Er", 0.4604, 0.888, 0.585], ["Al", 0.5686, 0.1097, 0.7626], ["O", 0.8984, 0.5379, 0.5892], ["O", 0.661, 0.2754, 0.667], ["Al", 0.1904, 0.5671, 0.4983], ["Al", 0.9658, 0.9785, 0.5065], ["O", 0.4523, 0.2524, 0.8671], ["O", 0.0156, 0.7468, 0.9551], ["Er", 0.393, 0.8522, 0.9053], ["O", 0.5665, 0.0452, 0.4687], ["Al", 0.5247, 0.4405, 0.6256], ["Al", 0.5561, 0.5811, 0.7183], ["O", 0.0774, 0.1666, 0.619], ["Er", 0.163, 0.8364, 0.8343], ["O", 0.4324, 0.1923, 0.9498], ["Al", 0.2812, 0.251, 0.9511], ["O", 0.654, 0.9075, 0.5698], ["Al", 0.353, 0.8091, 0.5054], ["O", 0.3092, 0.147, 0.6576], ["O", 0.6118, 0.0868, 0.8873], ["O", 0.2116, 0.2433, 0.9021], ["Al", 0.1843, 0.2058, 0.7806], ["O", 0.5135, 0.8421, 0.9551], ["O", 0.8241, 0.7785, 0.6237], ["Al", 0.5561, 0.1724, 0.5908], ["Er", 0.9489, 0.6388, 0.6465], ["O", 0.6545, 0.577, 0.8262], ["Er", 0.8901, 0.14, 0.5918], ["O", 0.1055, 0.5557, 0.456], ["Al", 0.166, 0.7728, 0.9491], ["O", 0.2538, 0.8957, 0.9597], ["Er", 0.7032, 0.8373, 0.9275], ["Al", 0.6989, 0.7782, 0.5933], ["Al", 0.2226, 0.589, 0.9056], ["O", 0.315, 0.953, 0.5292], ["O", 0.3913, 0.9178, 0.7428], ["O", 0.0657, 0.9034, 0.5341], ["O", 0.1801, 0.8895, 0.6946], ["O", 0.6943, 0.2254, 0.4851], ["O", 0.7036, 0.7742, 0.4828], ["O", 0.1162, 0.3016, 0.6891], ["O", 0.3616, 0.8044, 0.8257], ["O", 0.2389, 0.6329, 0.9585], ["O", 0.1792, 0.1566, 0.9789], ["Al", 0.0511, 0.3075, 0.6381], ["O", 0.7546, 0.9507, 0.8325], ["Al", 0.7571, 0.5266, 0.5692], ["O", 0.5461, 0.5197, 0.6705], ["O", 0.9475, 0.241, 0.9452], ["O", 0.5055, 0.1033, 0.5441], ["O", 0.2317, 0.1583, 0.827], ["O", 0.7066, 0.9244, 0.6932], ["O", 0.8202, 0.8826, 0.9834], ["Al", 0.1935, 0.8894, 0.5593], ["O", 0.6943, 0.3171, 0.8415], ["O", 0.6575, 0.666, 0.9728], ["O", 0.8601, 0.0309, 0.647], ["Al", 0.4715, 0.1391, 0.9008], ["O", 0.3954, 0.4001, 0.454], ["O", 0.4825, 0.2907, 0.6189], ["O", 0.9166, 0.1694, 0.8592], ["O", 0.0847, 0.6913, 0.7989], ["O", 0.3989, 0.2996, 0.7052], ["O", 0.9904, 0.4837, 0.7378], ["O", 0.3187, 0.5113, 0.526], ["O", 0.8845, 0.48, 0.8622], ["O", 0.5395, 0.1005, 0.7094], ["O", 0.8319, 0.7344, 0.7925], ["Er", 0.7502, 0.1296, 0.6946], ["O", 0.6996, 0.2155, 0.5732], ["Al", 0.2415, 0.9622, 0.7356], ["O", 0.2066, 0.7495, 0.8964], ["O", 0.2316, 0.122, 0.7375], ["Er", 0.8452, 0.2274, 0.7956], ["Al", 0.6147, 0.9758, 0.8479], ["Al", 0.4403, 0.447, 0.5037], ["Al", 0.7645, 0.3814, 0.6475], ["Al", 0.4749, 0.6674, 0.6487], ["O", 0.014, 0.1034, 0.4774], ["O", 0.9802, 0.3037, 0.5427], ["Al", 0.6943, 0.6697, 0.7839], ["O", 0.0999, 0.4323, 0.6117], ["O", 0.3811, 0.8668, 0.453], ["O", 0.5312, 0.3309, 0.5224], ["O", 0.5614, 0.7512, 0.7834], ["O", 0.971, 0.8933, 0.834], ["Al", 0.4781, 0.1974, 0.667], ["O", 0.8538, 0.0316, 0.5369], ["O", 0.5211, 0.0645, 0.6294], ["Al", 0.3467, 0.106, 0.5302], ["O", 0.6675, 0.1131, 0.9753], ["O", 0.0998, 0.5506, 0.5414], ["Er", 0.783, 0.1562, 0.9173], ["Al", 0.6047, 0.684, 0.5097], ["O", 0.5659, 0.8547, 0.8764], ["O", 0.7238, 0.1225, 0.7625], ["O", 0.2535, 0.7086, 0.4822], ["O", 0.9209, 0.3408, 0.4569], ["O", 0.8513, 0.9894, 0.9088], ["Al", 0.9576, 0.0144, 0.8695], ["O", 0.4957, 0.7862, 0.5249], ["O", 0.2092, 0.9468, 0.6096], ["Al", 0.8322, 0.8839, 0.6648], ["O", 0.8243, 0.4869, 0.951], ["Al", 0.5332, 0.1832, 0.4933], ["O", 0.4218, 0.5556, 0.6117], ["Al", 0.0216, 0.262, 0.4921], ["Al", 0.834, 0.8219, 0.8378], ["Er", 0.4546, 0.6088, 0.8182], ["O", 0.283, 0.7617, 0.5596], ["Al", 0.5449, 0.3016, 0.8289], ["O", 0.5736, 0.7655, 0.6236], ["Al", 0.0102, 0.3299, 0.7278], ["O", 0.8568, 0.2988, 0.7231], ["O", 0.9279, 0.7906, 0.6943], ["Er", 0.9977, 0.8113, 0.7556], ["O", 0.4558, 0.5184, 0.752], ["O", 0.8139, 0.7422, 0.8835], ["Al", 0.2149, 0.8282, 0.6484], ["O", 0.508, 0.7173, 0.6999], ["O", 0.3576, 0.0363, 0.891], ["O", 0.2717, 0.3351, 0.7739], ["O", 0.6865, 0.661, 0.5568], ["O", 0.3764, 0.1806, 0.4849]]}, "structure_after_r2scan": {"lattice_angstrom": [[11.336, 0.0, 0.0], [0.0, 11.336, 0.0], [0.0, 0.0, 32.977]], "sites_fractional": [["Ga", 0.9801, 0.0129, 0.4269], ["Ga", 0.2859, 0.2636, 0.4467], ["Ga", 0.0062, 0.4603, 0.4277], ["Ga", 0.2657, 0.7591, 0.4287], ["Ga", 0.4807, 0.9704, 0.4288], ["Ga", 0.7761, 0.2701, 0.4381], ["Ga", 0.4948, 0.5013, 0.4277], ["Ga", 0.7867, 0.7808, 0.4352], ["As", 0.1393, 0.3559, 0.3845], ["As", 0.3728, 0.1251, 0.3917], ["As", 0.1223, 0.8809, 0.3909], ["As", 0.3738, 0.6258, 0.3846], ["As", 0.6365, 0.379, 0.3915], ["As", 0.8616, 0.1348, 0.3852], ["As", 0.6329, 0.8692, 0.3881], ["As", 0.8817, 0.621, 0.3938], ["Ga", 0.0026, 0.2513, 0.343], ["Ga", 0.2504, 0.0043, 0.3455], ["Ga", 0.9997, 0.7477, 0.3466], ["Ga", 0.2444, 0.4952, 0.3433], ["Ga", 0.501, 0.2477, 0.3471], ["Ga", 0.745, 0.998, 0.3434], ["Ga", 0.5047, 0.7501, 0.3437], ["Ga", 0.7536, 0.5071, 0.3459], ["As", 0.125, 0.125, 0.3008], ["As", 0.375, 0.375, 0.3008], ["As", 0.125, 0.625, 0.3008], ["As", 0.375, 0.875, 0.3008], ["As", 0.625, 0.125, 0.3008], ["As", 0.875, 0.375, 0.3008], ["As", 0.625, 0.625, 0.3008], ["As", 0.875, 0.875, 0.3008], ["Ga", 0.0, 0.0, 0.2578], ["Ga", 0.25, 0.25, 0.2578], ["Ga", 0.0, 0.5, 0.2578], ["Ga", 0.25, 0.75, 0.2578], ["Ga", 0.5, 0.0, 0.2578], ["Ga", 0.75, 0.25, 0.2578], ["Ga", 0.5, 0.5, 0.2578], ["Ga", 0.75, 0.75, 0.2578], ["As", 0.125, 0.375, 0.2149], ["As", 0.375, 0.125, 0.2149], ["As", 0.125, 0.875, 0.2149], ["As", 0.375, 0.625, 0.2149], ["As", 0.625, 0.375, 0.2149], ["As", 0.875, 0.125, 0.2149], ["As", 0.625, 0.875, 0.2149], ["As", 0.875, 0.625, 0.2149], ["Ga", 0.0, 0.25, 0.1719], ["Ga", 0.25, 0.0, 0.1719], ["Ga", 0.0, 0.75, 0.1719], ["Ga", 0.25, 0.5, 0.1719], ["Ga", 0.5, 0.25, 0.1719], ["Ga", 0.75, 0.0, 0.1719], ["Ga", 0.5, 0.75, 0.1719], ["Ga", 0.75, 0.5, 0.1719], ["As", 0.125, 0.125, 0.1289], ["As", 0.375, 0.375, 0.1289], ["As", 0.125, 0.625, 0.1289], ["As", 0.375, 0.875, 0.1289], ["As", 0.625, 0.125, 0.1289], ["As", 0.875, 0.375, 0.1289], ["As", 0.625, 0.625, 0.1289], ["As", 0.875, 0.875, 0.1289], ["Ga", 0.999, 0.0019, 0.0876], ["Ga", 0.2491, 0.2531, 0.0823], ["Ga", 0.9987, 0.5007, 0.0843], ["Ga", 0.2505, 0.749, 0.0836], ["Ga", 0.4968, 0.0001, 0.0884], ["Ga", 0.7502, 0.2563, 0.0826], ["Ga", 0.5028, 0.4945, 0.0832], ["Ga", 0.7496, 0.7501, 0.0876], ["As", 0.1187, 0.38, 0.0367], ["As", 0.3791, 0.1119, 0.0407], ["As", 0.1102, 0.8764, 0.0418], ["As", 0.3852, 0.626, 0.0392], ["As", 0.6239, 0.3714, 0.0329], ["As", 0.8878, 0.1299, 0.0422], ["As", 0.6202, 0.8762, 0.0481], ["As", 0.8678, 0.6278, 0.0431], ["Ga", 0.0228, 0.2235, 0.9911], ["Ga", 0.2332, 0.0004, 0.9981], ["Ga", 0.9439, 0.7884, 0.0007], ["Ga", 0.2591, 0.5028, 0.9956], ["Ga", 0.5339, 0.1925, 0.9944], ["Ga", 0.7482, 0.0017, 0.009], ["Ga", 0.5323, 0.7405, 0.9987], ["Ga", 0.7375, 0.53, 0.9933], ["O", 0.5106, 0.2353, 0.7773], ["O", 0.0263, 0.2229, 0.769], ["O", 0.2696, 0.1458, 0.5703], ["Al", 0.6897, 0.3051, 0.531], ["O", 0.5369, 0.5536, 0.4834], ["O", 0.3181, 0.534, 0.8657], ["O", 0.3684, 0.7892, 0.64], ["Al", 0.01, 0.4381, 0.5656], ["O", 0.8279, 0.4903, 0.6762], ["Er", 0.9175, 0.5961, 0.9141], ["O", 0.7602, 0.435, 0.5264], ["O", 0.1632, 0.293, 0.4795], ["O", 0.8222, 0.4216, 0.7869], ["Er", 0.2844, 0.3471, 0.8435], ["Al", 0.4518, 0.8556, 0.7871], ["Al", 0.2204, 0.0939, 0.8739], ["O", 0.5269, 0.9912, 0.8011], ["O", 0.0848, 0.5039, 0.9044], ["Al", 0.2127, 0.0939, 0.6145], ["O", 0.6739, 0.4411, 0.6069], ["O", 0.0982, 0.3741, 0.8324], ["Al", 0.748, 0.4495, 0.8337], ["Er", 0.5147, 0.8961, 0.6847], ["Al", 0.8221, 0.4568, 0.7301], ["Er", 0.238, 0.5742, 0.5876], ["Er", 0.699, 0.951, 0.5093], ["O", 0.11, 0.9895, 0.8763], ["Er", 0.0161, 0.3273, 0.8883], ["Al", 0.2525, 0.2169, 0.6989], ["O", 0.4452, 0.4083, 0.8141], ["O", 0.8823, 0.909, 0.4614], ["O", 0.2953, 0.3905, 0.9589], ["O", 0.1409, 0.9041, 0.7736], ["O", 0.696, 0.5633, 0.7399], ["Al", 0.4113, 0.3547, 0.7559], ["O", 0.8929, 0.2932, 0.6317], ["O", 0.1309, 0.6896, 0.6321], ["Er", 0.0012, 0.5064, 0.8041], ["Er", 0.4633, 0.8792, 0.5838], ["Al", 0.5639, 0.0982, 0.7615], ["O", 0.8988, 0.5307, 0.5899], ["O", 0.6641, 0.2654, 0.6659], ["Al", 0.1896, 0.5603, 0.4984], ["Al", 0.9661, 0.973, 0.5062], ["O", 0.445, 0.2462, 0.8658], ["O", 0.0135, 0.7368, 0.9525], ["Er", 0.3896, 0.8452, 0.9039], ["O", 0.5694, 0.0342, 0.4702], ["Al", 0.5227, 0.4299, 0.6251], ["Al", 0.551, 0.5729, 0.717], ["O", 0.0712, 0.1542, 0.6182], ["Er", 0.1597, 0.8219, 0.833], ["O", 0.43, 0.186, 0.9478], ["Al", 0.278, 0.2438, 0.949], ["O", 0.654, 0.8979, 0.5681], ["Al", 0.3527, 0.7973, 0.5058], ["O", 0.3029, 0.1358, 0.6569], ["O", 0.6112, 0.0836, 0.8841], ["O", 0.2064, 0.2345, 0.9], ["Al", 0.177, 0.1937, 0.7794], ["O", 0.5084, 0.8301, 0.953], ["O", 0.823, 0.7701, 0.6242], ["Al", 0.5561, 0.1613, 0.5913], ["Er", 0.9461, 0.6333, 0.6466], ["O", 0.6448, 0.5623, 0.8253], ["Er", 0.885, 0.1292, 0.5932], ["O", 0.1036, 0.5473, 0.4564], ["Al", 0.1647, 0.7632, 0.9467], ["O", 0.2507, 0.8883, 0.9569], ["Er", 0.6973, 0.8217, 0.9274], ["Al", 0.6997, 0.7699, 0.5927], ["Al", 0.221, 0.5768, 0.9037], ["O", 0.3187, 0.9411, 0.5302], ["O", 0.3885, 0.9063, 0.7415], ["O", 0.0701, 0.8935, 0.53], ["O", 0.1827, 0.8823, 0.6919], ["O", 0.6942, 0.2167, 0.4853], ["O", 0.701, 0.7679, 0.4826], ["O", 0.1109, 0.2899, 0.6884], ["O", 0.3564, 0.7922, 0.8242], ["O", 0.2366, 0.6237, 0.9564], ["O", 0.176, 0.1497, 0.977], ["Al", 0.0498, 0.2971, 0.6368], ["O", 0.7502, 0.9356, 0.8296], ["Al", 0.7581, 0.5176, 0.5692], ["O", 0.5449, 0.5108, 0.6693], ["O", 0.9437, 0.2306, 0.9422], ["O", 0.503, 0.0948, 0.545], ["O", 0.2287, 0.1501, 0.8256], ["O", 0.6997, 0.9152, 0.6926], ["O", 0.817, 0.876, 0.9805], ["Al", 0.1927, 0.8775, 0.5581], ["O", 0.688, 0.3062, 0.8388], ["O", 0.6555, 0.6603, 0.9719], ["O", 0.8537, 0.023, 0.6477], ["Al", 0.4701, 0.1322, 0.8988], ["O", 0.396, 0.391, 0.4539], ["O", 0.4816, 0.2785, 0.6193], ["O", 0.913, 0.1589, 0.8566], ["O", 0.0784, 0.6774, 0.7993], ["O", 0.393, 0.2873, 0.7043], ["O", 0.9866, 0.4718, 0.7382], ["O", 0.3168, 0.502, 0.5258], ["O", 0.8802, 0.4682, 0.8617], ["O", 0.5353, 0.0897, 0.708], ["O", 0.8269, 0.717, 0.7933], ["Er", 0.7424, 0.1198, 0.6943], ["O", 0.6992, 0.2042, 0.5731], ["Al", 0.2371, 0.9485, 0.7346], ["O", 0.2066, 0.7386, 0.8942], ["O", 0.2246, 0.1084, 0.7367], ["Er", 0.8387, 0.22, 0.7944], ["Al", 0.6134, 0.9669, 0.8468], ["Al", 0.4392, 0.4376, 0.5039], ["Al", 0.7648, 0.3727, 0.6468], ["Al", 0.4736, 0.6588, 0.6468], ["O", 0.0105, 0.0979, 0.4767], ["O", 0.9797, 0.2978, 0.542], ["Al", 0.6878, 0.6559, 0.7837], ["O", 0.1021, 0.4204, 0.6105], ["O", 0.3807, 0.8595, 0.4532], ["O", 0.531, 0.3216, 0.5225], ["O", 0.5551, 0.737, 0.7824], ["O", 0.9669, 0.8774, 0.8322], ["Al", 0.4677, 0.1837, 0.6662], ["O", 0.856, 0.0219, 0.5381], ["O", 0.5167, 0.0509, 0.6287], ["Al", 0.3455, 0.0956, 0.5306], ["O", 0.6664, 0.1076, 0.9723], ["O", 0.099, 0.5438, 0.5415], ["Er", 0.7825, 0.1421, 0.9153], ["Al", 0.6048, 0.6747, 0.51], ["O", 0.5634, 0.8492, 0.8764], ["O", 0.719, 0.1144, 0.7614], ["O", 0.2545, 0.6989, 0.481], ["O", 0.9203, 0.334, 0.4561], ["O", 0.8485, 0.978, 0.9056], ["Al", 0.9555, 0.0033, 0.8667], ["O", 0.4937, 0.7724, 0.5258], ["O", 0.2018, 0.935, 0.6082], ["Al", 0.8283, 0.8747, 0.6659], ["O", 0.8261, 0.4846, 0.9509], ["Al", 0.5333, 0.1723, 0.4944], ["O", 0.4191, 0.5455, 0.6108], ["Al", 0.0208, 0.2561, 0.4917], ["Al", 0.8285, 0.8082, 0.838], ["Er", 0.4475, 0.5948, 0.8158], ["O", 0.278, 0.748, 0.5585], ["Al", 0.5379, 0.2915, 0.827], ["O", 0.573, 0.7575, 0.622], ["Al", 0.0048, 0.3184, 0.7273], ["O", 0.8504, 0.2901, 0.7227], ["O", 0.9239, 0.7812, 0.6958], ["Er", 0.9888, 0.7974, 0.7584], ["O", 0.4487, 0.5094, 0.75], ["O", 0.8083, 0.729, 0.8837], ["Al", 0.2136, 0.8171, 0.6465], ["O", 0.5051, 0.7091, 0.698], ["O", 0.3566, 0.0278, 0.8893], ["O", 0.2631, 0.3232, 0.7714], ["O", 0.6891, 0.6523, 0.5564], ["O", 0.377, 0.1686, 0.4851]]}, "definitions": "The barrier for holes is the channel's valence edge less the insulator's, and that for electrons is the insulator's conduction edge less the channel's. By our own rule, the glass's valence edge passes over one filled level for every 20 anions, which in oxides usually puts it 0.2 to 0.7 eV under the highest, and with nitrogen can put it further. Its conduction edge passes over up to as many empty levels that are spread over fewer than ten atoms.", "run_times": ["r²SCAN and HSE06 on the channel's crystal in our DFT code (8 atoms): 46 s on 16 vCPUs (Intel Xeon).", "melt, quench and vibrations of the glass with PET-MAD, 6 runs (115 atoms): 2,223 to 2,359 s each on 4 vCPUs (AMD EPYC).", "r²SCAN relaxation of the glass in our DFT code, 6 runs (115 atoms): 125 to 364 s each on 16 vCPUs (AMD EPYC, Intel Xeon).", "levels of the glass in our DFT code, once with HSE06 and twice with dielectric-dependent PBE0, 6 runs (115 atoms): 325 to 509 s each on 16 vCPUs (AMD EPYC, Intel Xeon).", "melt and quench of the insulator on the channel with PET-MAD, 10 runs (250 atoms): 1,013 to 1,496 s each on 16 vCPUs (AMD EPYC, Intel Xeon).", "r²SCAN relaxation of the stack in our DFT code, 10 runs (250 atoms): 264 to 833 s each on 16 vCPUs (AMD EPYC, Intel Xeon)."]}